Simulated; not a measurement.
{"series": "Responses to fields and strains: AlN with 16 X on cation sites, in a cell of 48 formula units, as a film at -1% strain", "what_changes": "the element X", "about": "These values are gathered from the members' own records, and the series may have further members that aren't given here. A pair of members is compared in the methods that have both. The methods disagree on it if two put it in opposite orders, each by more than any stated margin, and it's otherwise too close to tell if one is within that margin. Signs are counted likewise. A percentage is null where the mean size is within the margin. Agreement between methods doesn't show that they're right.", "quantities": [{"quantity": "the wurtzite phase's static permittivity along c", "methods_and_checks": ["DFT, for one domain at 0 K, from structures that the learned potential PET-MAD proposed. Each functional has its own relaxations. Against measurements, the static permittivity of stress-free cells in r²SCAN+rVV10 had errors of −35 to +15% (9 values) in AlN and its alloys."], "members": [{"member": "Sc", "r²SCAN+rVV10": 12.2, "r²SCAN": 12.2, "PBEsol": 13.06, "LDA": 12.89}, {"member": "Y", "r²SCAN+rVV10": 13.17, "r²SCAN": 13.24, "PBEsol": 13.88, "LDA": 13.57}, {"member": "Gd", "r²SCAN+rVV10": 13.2, "r²SCAN": 13.28, "PBEsol": 13.87, "LDA": 13.59}, {"member": "La", "r²SCAN+rVV10": 17.6, "r²SCAN": 17.78, "PBEsol": 18.52, "LDA": 18.26}, {"member": "Lu", "r²SCAN+rVV10": 11.57, "r²SCAN": 11.6, "PBEsol": 12.27, "LDA": 12.01}, {"member": "In", "r²SCAN+rVV10": 10.23, "r²SCAN": 10.29, "PBEsol": 10.92, "LDA": 10.54}], "agreement": {"margin": 0.05, "all methods": {"on_each_member's_sign": {"agree": 6, "disagree": 0}, "on_each_pair's_order": {"agree": 14, "disagree": 0, "too_close_to_tell": 1}}, "r²SCAN against r²SCAN+rVV10": {"on_each_member's_sign": {"agree": 6, "disagree": 0}, "on_each_pair's_order": {"agree": 14, "disagree": 0, "too_close_to_tell": 1}, "mean_difference": 0.07, "mean_absolute_difference_as_percent_of_the_mean_size": 0.5, "mean_absolute_difference_in_changes_between_members_as_percent_of_their_mean_size": 2.5}, "PBEsol against r²SCAN+rVV10": {"on_each_member's_sign": {"agree": 6, "disagree": 0}, "on_each_pair's_order": {"agree": 14, "disagree": 0, "too_close_to_tell": 1}, "mean_difference": 0.758, "mean_absolute_difference_as_percent_of_the_mean_size": 5.8, "mean_absolute_difference_in_changes_between_members_as_percent_of_their_mean_size": 4.1}, "LDA against r²SCAN+rVV10": {"on_each_member's_sign": {"agree": 6, "disagree": 0}, "on_each_pair's_order": {"agree": 14, "disagree": 0, "too_close_to_tell": 1}, "mean_difference": 0.482, "mean_absolute_difference_as_percent_of_the_mean_size": 3.7, "mean_absolute_difference_in_changes_between_members_as_percent_of_their_mean_size": 6.4}}}, {"quantity": "the wurtzite phase's e33, in C/m²", "methods_and_checks": ["DFT, for one domain at 0 K, from structures that the learned potential PET-MAD proposed. Each functional has its own relaxations. Against measurements, the constants e of stress-free cells in r²SCAN+rVV10 had errors of −13 to +24% (14 values) in AlN and its alloys."], "members": [{"member": "Sc", "r²SCAN+rVV10": 2.16, "r²SCAN": 2.06, "PBEsol": 2.28, "LDA": 2.43}, {"member": "Y", "r²SCAN+rVV10": 1.91, "r²SCAN": 1.84, "PBEsol": 2.0, "LDA": 2.09}, {"member": "Gd", "r²SCAN+rVV10": 1.58, "r²SCAN": 1.52, "PBEsol": 1.68, "LDA": 1.75}, {"member": "La", "r²SCAN+rVV10": 0.99, "r²SCAN": 0.91, "PBEsol": 1.11, "LDA": 1.18}, {"member": "Lu", "r²SCAN+rVV10": 1.88, "r²SCAN": 1.81, "PBEsol": 1.94, "LDA": 2.03}, {"member": "In", "r²SCAN+rVV10": 1.15, "r²SCAN": 1.1, "PBEsol": 1.14, "LDA": 1.19}], "agreement": {"margin": 0.015, "all methods": {"on_each_member's_sign": {"agree": 6, "disagree": 0}, "on_each_pair's_order": {"agree": 14, "disagree": 0, "too_close_to_tell": 1}}, "r²SCAN against r²SCAN+rVV10": {"on_each_member's_sign": {"agree": 6, "disagree": 0}, "on_each_pair's_order": {"agree": 15, "disagree": 0}, "mean_difference": -0.0717, "mean_absolute_difference_as_percent_of_the_mean_size": 4.4, "mean_absolute_difference_in_changes_between_members_as_percent_of_their_mean_size": 3.7}, "PBEsol against r²SCAN+rVV10": {"on_each_member's_sign": {"agree": 6, "disagree": 0}, "on_each_pair's_order": {"agree": 15, "disagree": 0}, "mean_difference": 0.08, "mean_absolute_difference_as_percent_of_the_mean_size": 5.2, "mean_absolute_difference_in_changes_between_members_as_percent_of_their_mean_size": 10.0}, "LDA against r²SCAN+rVV10": {"on_each_member's_sign": {"agree": 6, "disagree": 0}, "on_each_pair's_order": {"agree": 14, "disagree": 0, "too_close_to_tell": 1}, "mean_difference": 0.167, "mean_absolute_difference_as_percent_of_the_mean_size": 10.3, "mean_absolute_difference_in_changes_between_members_as_percent_of_their_mean_size": 15.2}}}, {"quantity": "the wurtzite phase's d33 with its plane clamped, in pm/V", "methods_and_checks": ["DFT, for one domain at 0 K, from structures that the learned potential PET-MAD proposed. Each functional has its own relaxations. Against measurements, the constants d of stress-free cells in r²SCAN+rVV10 had errors of −22 to +28% (9 values) in AlN and its alloys."], "members": [{"member": "Sc", "r²SCAN+rVV10": 9.13, "r²SCAN": 8.6, "PBEsol": 10.71, "LDA": 11.32}, {"member": "Y", "r²SCAN+rVV10": 7.96, "r²SCAN": 7.69, "PBEsol": 9.08, "LDA": 9.06}, {"member": "Gd", "r²SCAN+rVV10": 6.31, "r²SCAN": 6.09, "PBEsol": 7.2, "LDA": 7.18}, {"member": "La", "r²SCAN+rVV10": 4.06, "r²SCAN": 3.83, "PBEsol": 4.76, "LDA": 4.8}, {"member": "Lu", "r²SCAN+rVV10": 7.56, "r²SCAN": 7.27, "PBEsol": 8.51, "LDA": 8.52}, {"member": "In", "r²SCAN+rVV10": 3.23, "r²SCAN": 3.11, "PBEsol": 3.39, "LDA": 3.36}], "agreement": {"margin": 0.05, "all methods": {"on_each_member's_sign": {"agree": 6, "disagree": 0}, "on_each_pair's_order": {"agree": 15, "disagree": 0}}, "r²SCAN against r²SCAN+rVV10": {"on_each_member's_sign": {"agree": 6, "disagree": 0}, "on_each_pair's_order": {"agree": 15, "disagree": 0}, "mean_difference": -0.277, "mean_absolute_difference_as_percent_of_the_mean_size": 4.3, "mean_absolute_difference_in_changes_between_members_as_percent_of_their_mean_size": 5.4}, "PBEsol against r²SCAN+rVV10": {"on_each_member's_sign": {"agree": 6, "disagree": 0}, "on_each_pair's_order": {"agree": 15, "disagree": 0}, "mean_difference": 0.9, "mean_absolute_difference_as_percent_of_the_mean_size": 14.1, "mean_absolute_difference_in_changes_between_members_as_percent_of_their_mean_size": 19.8}, "LDA against r²SCAN+rVV10": {"on_each_member's_sign": {"agree": 6, "disagree": 0}, "on_each_pair's_order": {"agree": 15, "disagree": 0}, "mean_difference": 0.998, "mean_absolute_difference_as_percent_of_the_mean_size": 15.7, "mean_absolute_difference_in_changes_between_members_as_percent_of_their_mean_size": 27.0}}}, {"quantity": "the wurtzite phase's thickness coupling kt², in %", "methods_and_checks": ["DFT, for one domain at 0 K, from structures that the learned potential PET-MAD proposed. Each functional has its own relaxations. Against measurements, the coupling of stress-free cells in r²SCAN+rVV10 had errors of −4 to +94% (7 values) in AlN and its alloys."], "members": [{"member": "Sc", "r²SCAN+rVV10": 15.4, "r²SCAN": 14.1, "PBEsol": 17.4, "LDA": 19.5}, {"member": "Y", "r²SCAN+rVV10": 11.5, "r²SCAN": 10.8, "PBEsol": 12.9, "LDA": 13.6}, {"member": "Gd", "r²SCAN+rVV10": 7.9, "r²SCAN": 7.3, "PBEsol": 9.0, "LDA": 9.5}, {"member": "La", "r²SCAN+rVV10": 2.5, "r²SCAN": 2.2, "PBEsol": 3.1, "LDA": 3.4}, {"member": "Lu", "r²SCAN+rVV10": 12.2, "r²SCAN": 11.4, "PBEsol": 13.2, "LDA": 14.0}, {"member": "In", "r²SCAN+rVV10": 3.9, "r²SCAN": 3.6, "PBEsol": 3.9, "LDA": 4.1}], "agreement": {"margin": 0.15, "all methods": {"on_each_member's_sign": {"agree": 6, "disagree": 0}, "on_each_pair's_order": {"agree": 15, "disagree": 0}}, "r²SCAN against r²SCAN+rVV10": {"on_each_member's_sign": {"agree": 6, "disagree": 0}, "on_each_pair's_order": {"agree": 15, "disagree": 0}, "mean_difference": -0.667, "mean_absolute_difference_as_percent_of_the_mean_size": 7.5, "mean_absolute_difference_in_changes_between_members_as_percent_of_their_mean_size": 7.1}, "PBEsol against r²SCAN+rVV10": {"on_each_member's_sign": {"agree": 6, "disagree": 0}, "on_each_pair's_order": {"agree": 15, "disagree": 0}, "mean_difference": 1.02, "mean_absolute_difference_as_percent_of_the_mean_size": 11.4, "mean_absolute_difference_in_changes_between_members_as_percent_of_their_mean_size": 13.4}, "LDA against r²SCAN+rVV10": {"on_each_member's_sign": {"agree": 6, "disagree": 0}, "on_each_pair's_order": {"agree": 15, "disagree": 0}, "mean_difference": 1.78, "mean_absolute_difference_as_percent_of_the_mean_size": 20.0, "mean_absolute_difference_in_changes_between_members_as_percent_of_their_mean_size": 25.1}}}, {"quantity": "the wurtzite phase's C33, in GPa", "methods_and_checks": ["DFT, for one domain at 0 K, from structures that the learned potential PET-MAD proposed. Each functional has its own relaxations. Against measurements, the stiffness of stress-free cells in r²SCAN+rVV10 had errors of −16 to +14% (19 values) in AlN and its alloys."], "members": [{"member": "Sc", "r²SCAN+rVV10": 236.0, "r²SCAN": 240.0, "PBEsol": 213.0, "LDA": 215.0}, {"member": "Y", "r²SCAN+rVV10": 240.0, "r²SCAN": 240.0, "PBEsol": 221.0, "LDA": 230.0}, {"member": "Gd", "r²SCAN+rVV10": 251.0, "r²SCAN": 250.0, "PBEsol": 233.0, "LDA": 244.0}, {"member": "La", "r²SCAN+rVV10": 244.0, "r²SCAN": 238.0, "PBEsol": 233.0, "LDA": 246.0}, {"member": "Lu", "r²SCAN+rVV10": 248.0, "r²SCAN": 249.0, "PBEsol": 228.0, "LDA": 238.0}, {"member": "In", "r²SCAN+rVV10": 356.0, "r²SCAN": 354.0, "PBEsol": 336.0, "LDA": 355.0}], "agreement": {"margin": 1.5, "all methods": {"on_each_member's_sign": {"agree": 6, "disagree": 0}, "on_each_pair's_order": {"agree": 9, "disagree": 4, "too_close_to_tell": 2}}, "r²SCAN against r²SCAN+rVV10": {"on_each_member's_sign": {"agree": 6, "disagree": 0}, "on_each_pair's_order": {"agree": 11, "disagree": 2, "too_close_to_tell": 2}, "mean_difference": -0.667, "mean_absolute_difference_as_percent_of_the_mean_size": 0.9, "mean_absolute_difference_in_changes_between_members_as_percent_of_their_mean_size": 9.4}, "PBEsol against r²SCAN+rVV10": {"on_each_member's_sign": {"agree": 6, "disagree": 0}, "on_each_pair's_order": {"agree": 13, "disagree": 1, "too_close_to_tell": 1}, "mean_difference": -18.5, "mean_absolute_difference_as_percent_of_the_mean_size": 7.0, "mean_absolute_difference_in_changes_between_members_as_percent_of_their_mean_size": 10.5}, "LDA against r²SCAN+rVV10": {"on_each_member's_sign": {"agree": 6, "disagree": 0}, "on_each_pair's_order": {"agree": 13, "disagree": 2}, "mean_difference": -7.83, "mean_absolute_difference_as_percent_of_the_mean_size": 3.2, "mean_absolute_difference_in_changes_between_members_as_percent_of_their_mean_size": 22.8}}}]}